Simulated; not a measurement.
{"formula": "C4H18CaCl2O8", "space_group": "C2/c", "property": "Bader charges", "method": {"name": "r²SCAN+rVV10, with Bader's analysis of the density", "program": "our DFT code", "known_error": "In our tests on over 100 crystals, our DFT code's and VASP's mean charges of an element differed by 0.01 e in the median, and by about 0.3 e at most, in perchlorates, where our DFT code's match a calculation with all the electrons."}, "notes": ["Sites are numbered by element in the order of the structure's list, and are given only where an element's atoms differ by 0.05 e or more.", "A Bader charge is not an oxidation state: in a salt it's usually smaller, and in an alloy it also counts how the atoms share the space.", "Our own script averages the atoms' charges, and gives any maximum of the density on a bond between two like atoms of a non-metal or metalloid to those atoms.", "The remaining notes are on the crystal's structure and ground state.", "The gap in r²SCAN+rVV10 is typically 20 to 30% too narrow, by our tests."], "values": {"mean_charges_e": {"Ca": 1.68, "H": 0.42, "C": 0.5, "O": -1.21, "Cl": -0.75}, "charges_of_unlike_sites_e": {"H1": 0.05, "H2": 0.61, "H3": 0.61, "H4": 0.61, "H5": 0.59, "H6": 0.04, "H7": 0.05, "H8": 0.61, "H9": 0.6}, "mean_basin_volumes_Å3": {"Ca": 11.5, "H": 3.5, "C": 6.8, "O": 16.4, "Cl": 32.0}}, "structure": {"cell": {"a": 12.408, "b": 10.774, "c": 8.918, "beta": 93.53}, "sites": [["Ca", "4e", 0, 0.2337, 0.25], ["H", "8f", 0.0353, 0.4502, 0.6552], ["H", "8f", 0.0572, 0.2906, 0.9262], ["H", "8f", 0.09, 0.0979, 0.5428], ["H", "8f", 0.1095, 0.0207, 0.3982], ["H", "8f", 0.1613, 0.1473, 0.0395], ["H", "8f", 0.1809, 0.3483, 0.5408], ["H", "8f", 0.1885, 0.49, 0.9998], ["H", "8f", 0.2009, 0.3907, 0.2838], ["H", "8f", 0.2273, 0.1863, 0.1822], ["C", "8f", 0.0287, 0.4422, 0.533], ["C", "8f", 0.141, 0.4256, 0.4799], ["O", "8f", 0.0341, 0.3362, 0.0132], ["O", "8f", 0.0838, 0.0999, 0.4339], ["O", "8f", 0.1291, 0.3981, 0.3225], ["O", "8f", 0.1628, 0.1399, 0.1485], ["Cl", "8f", 0.1451, 0.1664, 0.79]], "relaxed_in": "r²SCAN+rVV10", "starting_structure": "a measured one from the Crystallography Open Database"}, "ground_state": {"method": "r²SCAN+rVV10", "program": "our DFT code", "energy_above_hull_meV_per_atom": 95, "magnetic_order": "none"}, "run_times": {"this_property": ["Our DFT code, r²SCAN+rVV10 single point with Bader charges (66 atoms, 75 k-points): 29 s on 16 vCPUs (AMD EPYC)."]}}